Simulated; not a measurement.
{"series": "ScCpCl* → Sc(Cp)* + Cl* (Cp is cyclopentadienyl, C5H5), on the clean faces of conductors", "what_changes": "the face", "about": "These values are gathered from the members' own records, and the series may have further members that aren't given here. A pair of members is compared in the methods that have both. The methods disagree on it if two put it in opposite orders, each by more than any stated margin, and it's otherwise too close to tell if one is within that margin. Signs are counted likewise. A percentage is null where the mean size is within the margin. Agreement between methods doesn't show that they're right.", "quantities": [{"quantity": "the reaction's energy, in eV", "methods_and_checks": ["Plane-wave PAW DFT. rev-vdW-DF2 made the structures and vibrations, from starts that learned potentials proposed, and r²SCAN+rVV10, optB88-vdW and RPBE are single points on those structures. optB88-vdW is close kin to rev-vdW-DF2, so their agreement shows little, and RPBE has no dispersion, so it binds large fragments too weakly. A star marks what is adsorbed. Each fragment is alone in its cell on a clean face, where a film that grows is crowded and rough. Energies are electronic, with no zero-point energy unless they say so. Against 9 binding energies of H, O and small molecules on Ru, Rh and Ir, derived from measurements, the mean absolute error was 0.33 eV (29% of the mean size) in rev-vdW-DF2, 0.49 (43%) in r²SCAN+rVV10, 0.33 (29%) in optB88-vdW and 0.29 (25%) in RPBE. In rev-vdW-DF2, all of them were too strong. RPBE's error is mostly that of NH₃ and two alkanes, which it binds too weakly or not at all. In rev-vdW-DF2, 7 differences between them of over 0.2 eV (0.61 on average) were 25% off, and 100% had the right sign. So rev-vdW-DF2 missed our pass mark (0.2 eV and 25%, with differences under 50% off and 85% right in sign). Trends between faces are barely tested. No measured case had a halogen, a precursor or a large ligand, or was on Mo or a compound. In all 26 whole reactions that were checked against tabulated enthalpies (of metal halides, carbonyls and RuO₄), all four methods put the way from the gaseous precursor to the film too far uphill, by a mean 1.6 to 1.9 eV a molecule (47% to 57% of the mean size). Their spread doesn't show this error, and how it's shared among the steps is unknown."], "members": [{"member": "Al₃Sc(111)", "rev-vdW-DF2": 0.72, "r²SCAN+rVV10": 0.74, "optB88-vdW": 0.76, "RPBE": 0.78}, {"member": "ScSi(010)", "rev-vdW-DF2": 0.78, "r²SCAN+rVV10": 0.78, "optB88-vdW": 0.78, "RPBE": 0.68}], "agreement": {"margin": 0.05, "all methods but RPBE": {"on_each_member's_sign": {"agree": 2, "disagree": 0}, "on_each_pair's_order": {"agree": 0, "disagree": 0, "too_close_to_tell": 1}}, "all methods": {"on_each_member's_sign": {"agree": 2, "disagree": 0}, "on_each_pair's_order": {"agree": 0, "disagree": 1}}, "r²SCAN+rVV10 against rev-vdW-DF2": {"on_each_member's_sign": {"agree": 2, "disagree": 0}, "on_each_pair's_order": {"agree": 0, "disagree": 0, "too_close_to_tell": 1}, "mean_difference": 0.01, "mean_absolute_difference_as_percent_of_the_mean_size": 1.3, "mean_absolute_difference_in_changes_between_members_as_percent_of_their_mean_size": 33.3}, "optB88-vdW against rev-vdW-DF2": {"on_each_member's_sign": {"agree": 2, "disagree": 0}, "on_each_pair's_order": {"agree": 0, "disagree": 0, "too_close_to_tell": 1}, "mean_difference": 0.02, "mean_absolute_difference_as_percent_of_the_mean_size": 2.7, "mean_absolute_difference_in_changes_between_members_as_percent_of_their_mean_size": 66.7}, "RPBE against rev-vdW-DF2": {"on_each_member's_sign": {"agree": 2, "disagree": 0}, "on_each_pair's_order": {"agree": 0, "disagree": 1}, "mean_difference": -0.02, "mean_absolute_difference_as_percent_of_the_mean_size": 10.7, "mean_absolute_difference_in_changes_between_members_as_percent_of_their_mean_size": 266.7}}}, {"quantity": "the barrier, as the rise from the reactants to the highest of them, the top and the products, in eV", "methods_and_checks": ["Plane-wave PAW DFT. rev-vdW-DF2 made the structures and vibrations, from starts that learned potentials proposed, and r²SCAN+rVV10, optB88-vdW and RPBE are single points on those structures. optB88-vdW is close kin to rev-vdW-DF2, so their agreement shows little, and RPBE has no dispersion, so it binds large fragments too weakly. A star marks what is adsorbed. Each fragment is alone in its cell on a clean face, where a film that grows is crowded and rough. Energies are electronic, with no zero-point energy unless they say so. Against 15 barriers of small molecules on Ru, Rh, Ir and NiAl, derived from measurements (three are those of functionals that match molecular beams, one of them RPBE), the mean absolute error was 0.41 eV (46% of the mean size) in rev-vdW-DF2, 0.50 (55%) in r²SCAN+rVV10, 0.35 (39%) in optB88-vdW and 0.16 (18%) in RPBE. On average rev-vdW-DF2 put the 7 from the gas 0.56 eV (77%) too low, the 5 splittings on the surface 0.29 eV (31%) too low and the 3 recombinations 0.28 eV (22%) too high. In rev-vdW-DF2, 29 differences between them of over 0.2 eV (0.87 on average) were 58% off, and 86% had the right sign. So rev-vdW-DF2 missed our pass mark (0.2 eV and 25%, with differences under 50% off and 85% right in sign). RPBE met it. Trends between faces are barely tested. No measured case had a halogen, a precursor or a large ligand, or was on Mo or a silicide. In all 26 whole reactions that were checked against tabulated enthalpies (of metal halides, carbonyls and RuO₄), all four methods put the way from the gaseous precursor to the film too far uphill, by a mean 1.6 to 1.9 eV a molecule (47% to 57% of the mean size). Their spread doesn't show this error, and how it's shared among the steps is unknown."], "members": [{"member": "Al₃Sc(111)", "note": "On a rigid slab the saddle has no imaginary mode, so its lowest one is left out of the rates.", "rev-vdW-DF2": 0.73, "r²SCAN+rVV10": 0.76, "optB88-vdW": 0.77, "RPBE": 0.82}, {"member": "ScSi(010)", "rev-vdW-DF2": 0.86, "r²SCAN+rVV10": 0.85, "optB88-vdW": 0.85, "RPBE": 0.68}], "agreement": {"margin": 0.05, "all methods but RPBE": {"on_each_member's_sign": {"agree": 2, "disagree": 0}, "on_each_pair's_order": {"agree": 1, "disagree": 0}}, "all methods": {"on_each_member's_sign": {"agree": 2, "disagree": 0}, "on_each_pair's_order": {"agree": 0, "disagree": 1}}, "r²SCAN+rVV10 against rev-vdW-DF2": {"on_each_member's_sign": {"agree": 2, "disagree": 0}, "on_each_pair's_order": {"agree": 1, "disagree": 0}, "mean_difference": 0.01, "mean_absolute_difference_as_percent_of_the_mean_size": 2.5, "mean_absolute_difference_in_changes_between_members_as_percent_of_their_mean_size": 30.8}, "optB88-vdW against rev-vdW-DF2": {"on_each_member's_sign": {"agree": 2, "disagree": 0}, "on_each_pair's_order": {"agree": 1, "disagree": 0}, "mean_difference": 0.015, "mean_absolute_difference_as_percent_of_the_mean_size": 3.1, "mean_absolute_difference_in_changes_between_members_as_percent_of_their_mean_size": 38.5}, "RPBE against rev-vdW-DF2": {"on_each_member's_sign": {"agree": 2, "disagree": 0}, "on_each_pair's_order": {"agree": 0, "disagree": 1}, "mean_difference": -0.045, "mean_absolute_difference_as_percent_of_the_mean_size": 17.0, "mean_absolute_difference_in_changes_between_members_as_percent_of_their_mean_size": 207.7}}}]}